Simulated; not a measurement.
{"formula": "La3AuC", "space_group": "C2/m", "property": "electric field gradients and quadrupole couplings", "method": {"name": "r²SCAN", "program": "dft", "known_error": "These runs use the DFT code's usual PAW data, as the ground state did."}, "notes": ["The gradients are for atoms at rest. Vzz is the tensor's principal value of largest size. A coupling is the size of eQVzz/h, for the isotope's tabulated quadrupole moment Q (Stone, IAEA, INDC(NDS)-0833, 2021). A site's number counts its element's sites in the structure's order.", "Spin–orbit coupling is left out, which can move the gradients at and beside Au. In our tests it moved some heavy elements' by next to nothing, and Bi's in Bi₂Se₃ by over half.", "At La1, La2, La3 and C, a coarser mesh of k-points may change the gradient by up to a quarter, or by 0.04 × 10²¹ V/m² where it is small.", "The gradients are those of the magnetic state, whose order, uneven filling of the orbitals or slight distortion can give a site a gradient or an asymmetry that the structure's symmetry forbids. Where it makes a site's atoms differ, the largest is given. An NQR line leaves out the hyperfine field of that order, which would split it."], "caution": "The crystal's structure or ground state is in some doubt; see the notes after the results.", "values": {"sites": {"La1": {"Vzz_1e21_V_per_m2": -16.0, "asymmetry": 0.1, "isotope": "139La", "quadrupole_coupling_size_MHz": 79.9, "highest_NQR_line_MHz": 17.1}, "La2": {"Vzz_1e21_V_per_m2": 22.1, "asymmetry": 0.08, "isotope": "139La", "quadrupole_coupling_size_MHz": 110, "highest_NQR_line_MHz": 23.6}, "La3": {"Vzz_1e21_V_per_m2": -7.34, "asymmetry": 0.39, "isotope": "139La", "quadrupole_coupling_size_MHz": 36.6, "highest_NQR_line_MHz": 7.72}, "Au": {"Vzz_1e21_V_per_m2": -24.3, "asymmetry": 0.23, "Vzz_axis": "at 74° to its shortest bond (to La)", "isotope": "197Au", "quadrupole_coupling_size_MHz": 322, "highest_NQR_line_MHz": 162}, "C": {"Vzz_1e21_V_per_m2": -0.65, "asymmetry": 0.07}}}, "structure": {"cell": {"a": 14.744, "b": 3.907, "c": 9.541, "beta": 93.89}, "sites": [["La", "4i", 0.0438, 0, 0.2071], ["La", "4i", 0.2443, 0, 0.8124], ["La", "4i", 0.3541, 0, 0.4835], ["Au", "4i", 0.4006, 0, 0.0571], ["C", "4i", 0.197, 0, 0.3462]], "relaxed_in": "r²SCAN", "starting_structure": "a calculated one from the Alexandria database"}, "ground_state": {"method": "r²SCAN", "program": "dft", "energy_above_hull_meV_per_atom": 40, "magnetic_order": "antiferromagnetic"}, "notes_on_the_results": {"notes": ["By Löwdin's projections in the DFT code, Au's d orbitals hold 9.60 electrons, and dxy + dx²−y² − (dxz + dyz)/2 − dz² is +0.01, with z along the axis of Vzz. These counts move charge from anions to cations, so they compare only between sites with like neighbours, and to about 0.03 electron. A positive imbalance makes Vzz more positive, but uneven p orbitals, which aren't counted, often outweigh it.", "The gradient at Au is less sure than the known error says. Those of linear gold(I) were 11 to 38% too small, and those of square-planar gold(III) up to 1.9 mm/s off, most of all where the measured one is near zero.", "The remaining notes are on the crystal's structure and ground state.", "Only some starts reach its moments, and DFT often gives such a metal moments that the real one lacks, so this one's may not be real."]}, "run_times": {"this_property": ["r²SCAN single point with electric field gradients (20 atoms, 432 k-points, spin-polarised): 8.9 min on 16 vCPUs (Intel Xeon).", "r²SCAN single point with electric field gradients on a coarser k-mesh as a check (20 atoms, 225 k-points, spin-polarised): 2.9 min on 16 vCPUs (Intel Xeon).", "r²SCAN single point (20 atoms, 216 k-points, spin-polarised): 3.3 min on 16 vCPUs (Intel Xeon).", "Together these used 4.0 vCPU-hours."]}}